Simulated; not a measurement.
{"formula": "RbNaAgP", "space_group": "P2_1/m", "property": "effective masses", "method": {"name": "r²SCAN+rVV10 without spin–orbit coupling or phonons, as the bare bands' conductivity masses, averaged over each edge's carriers at 300 K", "program": "The DFT code and BoltzTraP2 26.3.1", "known_error": "In our tests against HSE06 with spin–orbit coupling, r²SCAN's mean masses were 8% off for the electrons of 12 semiconductors and 13% off for the holes of nine, which were mostly too light."}, "notes": ["A carrier's mass is the harmonic mean over directions.", "The distance to the next band is the least at one k-point, among the states within 0.1 eV of the edge.", "Coordinates of k are in the reciprocal axes of the conventional cell.", "The remaining notes are on the crystal's structure and ground state.", "The gap in r²SCAN+rVV10 is typically 20 to 30% too narrow, by our tests."], "values": {"electron_mass_mₑ": 0.29, "electron_masses_by_direction_mₑ": {"along b": 0.13, "at 15° from a": 0.69, "at 15° from the normal to the ab plane": 0.78}, "electron_density_of_states_mass_mₑ": 0.4, "effective_density_of_conduction_states_at_300_K_per_cm3": 6.4e+18, "conduction_bottom_at": "Γ", "distance_to_the_next_conduction_band_eV": 0.23, "hole_mass_mₑ": 1.4, "hole_masses_by_direction_mₑ": {"along b": 0.81, "at 5° from a": 1.4, "at 5° from the normal to the ab plane": 5.2}, "hole_density_of_states_mass_mₑ": 2.0, "effective_density_of_valence_states_at_300_K_per_cm3": 6.9e+19, "valence_top_at": "zone-boundary point k = (0.5, 0, 0)", "distance_to_the_next_valence_band_eV": 0.0}, "structure": {"cell": {"a": 6.208, "b": 5.575, "c": 6.392, "beta": 99.85}, "sites": [["Rb", "2e", 0.1986, 0.25, 0.5405], ["Na", "2e", 0.4673, 0.25, 0.1243], ["Ag", "2a", 0, 0, 0], ["P", "2e", 0.7213, 0.25, 0.7869]], "relaxed_in": "r²SCAN+rVV10", "starting_structure": "a calculated one from the Open Quantum Materials Database"}, "ground_state": {"method": "r²SCAN+rVV10", "program": "dft", "energy_above_hull_meV_per_atom": 31, "magnetic_order": "none"}, "run_times": {"this_property": ["r²SCAN+rVV10 single point with band energies, 3 runs (8 atoms, 40 k-points): from 6 s (bands at 1 k-point) to 25 s (bands at 75 k-points) on 4 vCPUs (Intel Xeon), summing to 43 s.", "r²SCAN+rVV10 single point with band energies, 4 runs (8 atoms, 40 k-points): from 10 s (bands at 253 k-points) to 12 s (bands at 320 k-points) on 16 vCPUs (Intel Xeon), summing to 43 s.", "BoltzTraP2, band interpolation and Boltzmann transport (8 atoms, 5 bands, 615 irreducible k-points): 27 s on 4 vCPUs (AMD EPYC).", "Together these used 16 vCPU-minutes."]}}